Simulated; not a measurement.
{"formula": "C6H8BKN4", "space_group": "Cmc2_1", "property": "Seebeck coefficient against doping and temperature", "of": {"carriers": "holes"}, "method": {"name": "Boltzmann equation at a constant relaxation time, on r²SCAN's bands with spin–orbit coupling and without rVV10", "program": "The DFT code and BoltzTraP2 26.3.1", "known_error": "In our only tests with gaps over 1 eV in r²SCAN, on three oxides and TiCoSb, whose gaps reach 2.2 eV, it fell short of all 14 measured coefficients, typically by a third. Our checks add no k-points between the lines that a note describes, so a value can occasionally be off by several times what they show, above all where many bands cross near an edge, as in a supercell."}, "notes": ["Each mass is that of one parabolic band with as many holes and the same conductivity or Seebeck coefficient.", "The values without an axis are for grains of all orientations side by side.", "While one sign of carrier conducts, the coefficient depends on how the relaxation time changes with energy, and not on its length. The second set of values has scattering in proportion to the density of states, which in doped crystals missed measurements by more, nearly always falling short, and sometimes had the wrong sign.", "Doping only moves the Fermi level in the static crystal's bands, which is crude at 10²¹ per cm³. Phonon drag and polarons are left out, and whether the crystal can be so doped or so heated isn't calculated.", "The remaining notes are on the crystal's structure and ground state.", "The gap in r²SCAN+rVV10 is typically 20 to 30% too narrow, by our tests."], "caution": "Some of these results are doubtful; see the notes after them.", "structure": {"cell": {"a": 16.844, "b": 5.745, "c": 8.62}, "sites": [["K", "4a", 0, 0.0418, -0.0046], ["B", "4a", 0, 0.4872, 0.2285], ["C", "8b", 0.1271, 0.434, 0.8969], ["C", "8b", 0.161, 0.1023, 0.7881], ["C", "8b", 0.1828, 0.2571, 0.9065], ["N", "8b", 0.0759, 0.3821, 0.7812], ["N", "8b", 0.0966, 0.1778, 0.7126], ["H", "4a", 0, 0.2953, 0.2868], ["H", "4a", 0, 0.4811, 0.0885], ["H", "8b", 0.12, 0.4101, 0.4655], ["H", "8b", 0.189, 0.059, 0.2539], ["H", "8b", 0.2322, 0.2453, 0.9856]], "relaxed_in": "r²SCAN+rVV10", "starting_structure": "a measured one from the Crystallography Open Database"}, "values": {"net_doping_per_cm3": [1e+18, 1e+19, 1e+20, 1e+21], "seebeck_coefficient_microvolt_per_K": {"300 K": [806, 608, 410, 214], "600 K": [860, 661, 463, 264], "900 K": [887, 689, 490, 291]}, "seebeck_coefficient_with_scattering_by_density_of_states_microvolt_per_K": {"300 K": [770, 572, 375, 191], "600 K": [854, 656, 458, 262], "900 K": [897, 698, 500, 303]}, "seebeck_coefficient_by_axis_microvolt_per_K": {"a": {"300 K": [779, 580, 382, 185], "600 K": [830, 632, 434, 234], "900 K": [858, 659, 461, 262]}, "b": {"300 K": [809, 610, 413, 222], "600 K": [868, 669, 471, 272], "900 K": [900, 702, 503, 305]}, "c": {"300 K": [822, 624, 426, 228], "600 K": [870, 672, 473, null], "900 K": [null, null, null, null]}}, "conductivity_over_relaxation_time_1e18_per_ohm_m_s": {"300 K": [0.0015, 0.015, 0.15, 1.4], "600 K": [0.001, 0.01, 0.1, 0.99], "900 K": [0.00084, 0.0084, 0.083, 0.81]}, "conductivity_over_relaxation_time_by_axis_1e18_per_ohm_m_s": {"a": {"300 K": [0.0014, 0.014, 0.14, 1.2], "600 K": [0.00076, 0.0076, 0.076, 0.71], "900 K": [0.00054, 0.0054, 0.054, 0.51]}, "b": {"300 K": [0.00087, 0.0087, 0.086, 0.79], "600 K": [0.00063, 0.0063, 0.063, 0.61], "900 K": [0.00054, 0.0054, 0.054, 0.53]}, "c": {"300 K": [0.0022, 0.022, 0.22, 2.1], "600 K": [0.0017, 0.017, 0.17, null], "900 K": [null, null, null, null]}}, "fermi_level_below_the_valence_band_top_eV": {"300 K": [-0.19, -0.13, -0.07, 0.0], "600 K": [-0.43, -0.31, -0.19, -0.06], "900 K": [-0.68, -0.5, -0.32, -0.14]}, "conductivity_mass_in_electron_masses": {"300 K": [19, 19, 19, 21], "600 K": [27, 27, 28, 29], "900 K": [34, 34, 34, 35]}, "seebeck_mass_in_electron_masses": {"300 K": [11, 11, 11, 11], "600 K": [8.5, 8.5, 8.5, 8.2], "900 K": [7.0, 7.0, 7.0, 6.8]}, "highest_power_factor_over_relaxation_time_1e10_W_per_m_K2_s": {"300 K": 6.2, "600 K": 6.9, "900 K": 6.9}, "doping_at_that_power_factor_per_cm3": {"300 K": 1e+21, "600 K": 1e+21, "900 K": 1e+21}, "seebeck_coefficient_at_that_power_factor_microvolt_per_K": {"300 K": 214, "600 K": 264, "900 K": 291}, "gap_of_these_bands_eV": 4.92}, "ground_state": {"method": "r²SCAN+rVV10", "program": "dft", "energy_above_hull_meV_per_atom": 253, "magnetic_order": "none"}, "notes_on_the_results": {"notes": ["The holes are so heavy that they may hop rather than move in bands, which the calculation assumes.", "The bands have a gap of 4.92 eV, against a gap of 4.92 eV without spin–orbit coupling.", "Within 0.3 eV of their top, the valence bands have maxima at Γ (one valley), at a point near k = (0.99, 0.4, 0) (2 valleys, 0.02 eV lower), at the zone-boundary point k = (0.5, 0.5, 0) (one valley, 0.04 eV lower), at the zone-boundary point k = (0.5, 0.5, 0.5) (2 valleys, 0.04 eV lower) and further off at other points. Here k is in the reciprocal axes of the conventional cell. Valleys with a barrier of under 15 meV between them count as one. Where two bands cross, the interpolation can make the crossing look like a valley.", "The sums count the calculated bands' states within 1.2 eV of the band edges, with BoltzTraP2's limit on the Fermi function's argument (fd._FD_XMAX) set to 60. For the second set, our script finds the mean squared velocity at each energy in bins of 0.005 meV, on up to eight randomly shifted k-meshes.", "BoltzTraP2 interpolated the bands from 217 k-points that symmetry leaves distinct, and misses further points near the edges by about 1 meV. The crystal's lattice planes lie up to 8.6 Å apart, so each k-point near a band edge was put on a line of 12 across the zone, at right angles to those planes. As a check, the sums were repeated with lines of half as many, and with a Fourier series that is smoother from one line to the next, each time with other random shifts. That changes the given tables of Seebeck coefficients and conductivities by 5% or less, with a coefficient's size taken as at least 86 μV/K and at most 500. Any that it changes by over 5%, or doesn't give, is null, as is an axis's coefficient wherever its conductivity is. So is any mass or power factor that rests on one, or itself changes by over 10%, or whose best doping isn't settled.", "The highest power factor is sought among the dopings of 10¹⁷ to 10²¹ per cm³ that give the coefficient the carriers' own sign, and leave the Fermi level within 0.5 eV of the gap. At 300, 600 and 900 K it is still rising at one of those limits.", "The remaining notes are on the crystal's structure and ground state.", "Its volume ends 5% smaller than in the measured structure from which it began. The calculation leaves out thermal and zero-point expansion."]}, "run_times": {"this_property": ["r²SCAN single point (40 atoms, 24 k-points): 15 s on 4 vCPUs (AMD EPYC).", "r²SCAN single point (40 atoms, 120 k-points): 17 s on 16 vCPUs (AMD EPYC).", "r²SCAN single point with band energies, 2 runs (40 atoms, 24 k-points): 11 s (bands at 15 k-points) and 15 s (bands at 49 k-points) on 16 vCPUs (AMD EPYC).", "r²SCAN+SOC single point with band energies, 2 runs (40 atoms, 24 k-points): 36 s (bands at 28 k-points) and 2.0 min (bands at 80 k-points) on 16 vCPUs (AMD EPYC).", "r²SCAN+SOC single point with band energies (40 atoms, 24 k-points, bands at 151 k-points): 3.1 min on 16 vCPUs (Intel Xeon).", "BoltzTraP2, band interpolation and Boltzmann transport, 3 runs (40 atoms, 14 bands): from 29 s to 29 s (both of those: 217 irreducible k-points) on 4 vCPUs (AMD EPYC), summing to 87 s.", "BoltzTraP2, band interpolation and search for valleys (40 atoms, 14 bands, 72 irreducible k-points): 2 s on 4 vCPUs (Intel Xeon).", "Together these used 1.8 vCPU-hours."]}}